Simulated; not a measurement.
{"formula": "Ba2AuAl4Ge3", "space_group": "P-4m2", "property": "electric field gradients and quadrupole couplings", "method": {"name": "r²SCAN", "program": "dft", "known_error": "These runs use's own PAW data, which differ from the ground state's."}, "notes": ["The gradients are for atoms at rest. Vzz is the tensor's principal value of largest size. A coupling is the size of eQVzz/h, for the isotope's tabulated quadrupole moment Q (Stone, IAEA, INDC(NDS)-0833, 2021). A site's number counts its element's sites in the structure's order.", "Spin–orbit coupling is left out, which can move the gradients at and beside Au. In our tests it moved some heavy elements' by next to nothing, and Bi's in Bi₂Se₃ by over half."], "caution": "Some of these results are doubtful; see the notes after them.", "values": {"sites": {"Ba": {"Vzz_1e21_V_per_m2": 3.24, "asymmetry": 0.74, "isotope": "137Ba", "quadrupole_coupling_size_MHz": 18.5, "highest_NQR_line_MHz": 10.1}, "Au": {"Vzz_1e21_V_per_m2": -24.5, "asymmetry": 0.0, "Vzz_axis": "along c", "isotope": "197Au", "quadrupole_coupling_size_MHz": 324, "highest_NQR_line_MHz": 162}, "Al1": {"Vzz_1e21_V_per_m2": -1.3, "asymmetry": 0.0, "isotope": "27Al", "quadrupole_coupling_size_MHz": 4.6, "highest_NQR_line_MHz": 1.38}, "Al2": {"Vzz_1e21_V_per_m2": -1.03, "asymmetry": 0.0, "isotope": "27Al", "quadrupole_coupling_size_MHz": 3.64, "highest_NQR_line_MHz": 1.09}, "Al3": {"Vzz_1e21_V_per_m2": -1.82, "asymmetry": 0.6, "isotope": "27Al", "quadrupole_coupling_size_MHz": 6.44, "highest_NQR_line_MHz": 1.82}, "Ge1": {"Vzz_1e21_V_per_m2": -10.8, "asymmetry": 0.0, "isotope": "73Ge", "quadrupole_coupling_size_MHz": 51.3, "highest_NQR_line_MHz": 8.56}, "Ge2": {"Vzz_1e21_V_per_m2": 0.54, "asymmetry": 0.95, "isotope": "73Ge", "quadrupole_coupling_size_MHz": 2.57, "highest_NQR_line_MHz": 0.394}}}, "structure": {"cell": {"a": 4.653, "c": 10.542}, "sites": [["Ba", "2g", 0, 0.5, 0.2455], ["Au", "1a", 0, 0, 0], ["Al", "1c", 0.5, 0.5, 0.5], ["Al", "1d", 0, 0, 0.5], ["Al", "2g", 0, 0.5, 0.8843], ["Ge", "1b", 0.5, 0.5, 0], ["Ge", "2g", 0, 0.5, 0.6249]], "relaxed_in": "r²SCAN", "starting_structure": "a calculated one from the Alexandria database"}, "ground_state": {"method": "r²SCAN", "program": "dft", "energy_above_hull_meV_per_atom": 103, "magnetic_order": "none"}, "notes_on_the_results": {"notes": ["By Löwdin's projections in the DFT code, Au's d orbitals hold 9.58 electrons, and dxy + dx²−y² − (dxz + dyz)/2 − dz² is 0.00, with z along the axis of Vzz. These counts move charge from anions to cations, so they compare only between sites with like neighbours, and to about 0.03 electron. A positive imbalance makes Vzz more positive, but uneven p orbitals, which aren't counted, often outweigh it.", "The gradient at Au is less sure than the known error says. Those of linear gold(I) were 11 to 38% too small, and those of square-planar gold(III) up to 1.9 mm/s off, most of all where the measured one is near zero.", "At Ba, Al1, Al2, Al3, Ge1 and Ge2, a coarser mesh of k-points may change the gradient by up to a quarter, or by 0.04 × 10²¹ V/m² where it is small.", "Where the asymmetry is near 1, Vzz's sign and axis say little."]}, "run_times": {"this_property": ["r²SCAN single point with electric field gradients (10 atoms, 1,690 k-points): 1.7 min on 4 vCPUs (Intel Xeon).", "r²SCAN single point with electric field gradients on a coarser k-mesh as a check (10 atoms, 784 k-points): 64 s on 4 vCPUs (Intel Xeon).", "r²SCAN single point (10 atoms, 384 k-points): 36 s on 4 vCPUs (AMD EPYC).", "Together these used 13 vCPU-minutes."]}}